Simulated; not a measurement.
{"formula": "LiYUS4", "space_group": "Imma", "property": "magnetic ground state among collinear orders", "method": {"name": "r²SCAN+rVV10", "program": "dft", "known_error": "On compounds of Ce, Yb and the actinides in our tests, it told rightly whether a magnet has a net moment or is an antiferromagnet in 29 of 41, and gave moments to 30 of 43 that have no magnetic order. Its competing phases and elements may have used any of our builds. Put on one zero, their energies agreed within 0.13 meV per atom in nine of ten, but about one magnetic run in fifty ended in another state."}, "notes": ["The moments are spins alone, and a site's is that within a sphere whose radius is about 0.4 of its atom's shortest bond.", "A label such as S1 counts that element's sites, in the structure's order.", "The values with spin–orbit coupling rest on a further run, with no atom moved and the spins started along c. All the others leave it out. A small change in an actinide's spin doesn't show that the coupling matters little.", "The polarisation is averaged over about 0.1 eV.", "A partly filled 5f shell has several states in r²SCAN, and a calculation can end in one that is up to 0.1 eV per atom above the lowest, with another gap and another ranking of the magnetic orders.", "The moments on uranium are the spins alone, without the orbital moment, which opposes the spin and is usually as large or larger. The real moments on uranium, and their order, may be quite different, or they may vanish.", "r²SCAN+rVV10 can give a metal moments that are too large, or that the real one lacks, and can choose the wrong order."], "caution": "Some of these results are doubtful; see the notes after them.", "values": {"magnetic_order": "ferromagnetic", "kind_of_order_is_decided_in_this_method": false, "net_moment_μB_per_formula_unit": 2.0, "magnetisation_T": 0.13, "site_moments_μB": {"U": 1.89, "S1": -0.03, "S2": -0.05}, "spin_polarisation_at_fermi_level_percent": 100, "whole_band_gap_of_the_insulating_spin_eV": 2.9, "with_spin_orbit": {"sizes_of_spin_moments_μB": {"U": 1.78}, "net_spin_moment_μB_per_formula_unit": 1.9}, "without_it_on_the_same_k_points": {"sizes_of_spin_moments_μB": {"U": 1.89}, "net_spin_moment_μB_per_formula_unit": 2.0}, "list_of_orders": [{"order": "parallel spins", "energy_meV_per_magnetic_atom": 0}, {"order": "spins opposed in none of the U–U pairs at 4.03 Å and half at 6.80 Å", "energy_meV_per_magnetic_atom": 4.1}, {"order": "spins opposed in none of the U–U pairs at 4.03 Å and all at 6.80 Å", "energy_meV_per_magnetic_atom": 8.0}, {"order": "spins opposed in half of the U–U pairs at 4.03 Å and half at 6.80 Å", "energy_meV_per_magnetic_atom": 14.2}, {"order": "spins opposed in all of the U–U pairs at 4.03 Å and half at 6.80 Å", "energy_meV_per_magnetic_atom": 18.3}]}, "structure": {"cell": {"a": 7.809, "b": 8.06, "c": 11.133}, "sites": [["Li", "4e", 0, 0.25, 0.6337], ["Y", "4c", 0.25, 0.25, 0.25], ["U", "4a", 0, 0, 0], ["S", "8h", 0, 0.0137, 0.2416], ["S", "8i", 0.2343, 0.25, 0.0044]], "relaxed_in": "r²SCAN+rVV10", "starting_structure": "a calculated one from the Alexandria database"}, "ground_state": {"method": "r²SCAN+rVV10", "program": "dft", "energy_above_hull_meV_per_atom": 51}, "notes_on_the_results": {"notes": ["By their coarse meshes of k-points, the list's energies can be several meV off.", "The magnetic order is undecided, since the lowest states are too close to rank with confidence. One of them has opposed spins and no net moment, and the values are for another.", "This is the lowest state found from nine collinear starts. The list's distances and energies, per U, are from rougher runs with fewer k-points, on the structure relaxed from parallel spins. With the full k-points, and relaxed only where that promised a gain, the best other state lies 3.9 meV per U higher. The list leaves out further states, from +26 up.", "It is a half-metal, with its gap in the minority spin. r²SCAN puts the filled 5f levels of uranium too high and the empty ones too low, which can close a gap, and then makes its magnetic order and spin polarisation unreliable.", "The ground state's bands, in r²SCAN+rVV10, touch or overlap only slightly, and that functional can close a real gap."]}}